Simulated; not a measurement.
{"formula": "RbNiNpS3", "space_group": "P2_1/m", "property": "magnetic ground state among collinear orders", "method": {"name": "r²SCAN+rVV10", "program": "dft", "known_error": "On compounds of Ce, Yb and the actinides in our tests, it told rightly whether a magnet has a net moment or is an antiferromagnet in 29 of 41, and gave moments to 30 of 43 that have no magnetic order."}, "notes": ["The moments are spins alone, and a site's is that within a sphere whose radius is about 0.4 of its atom's shortest bond.", "A label such as S1 counts that element's sites, in the structure's order.", "The values with spin–orbit coupling rest on a further run, with no atom moved and the spins started along c. All the others leave it out. A small change in an actinide's spin doesn't show that the coupling matters little.", "A partly filled 5f shell has several states in r²SCAN, and a calculation can end in one that is up to 0.1 eV per atom above the lowest, with another gap and another ranking of the magnetic orders.", "The moments on neptunium are the spins alone, without the orbital moment, which opposes the spin and is usually as large or larger. The real moments on neptunium, and their order, may be quite different, or they may vanish.", "The fillings of the 5f orbitals in these states weren't compared, so some of the difference between them may not be a coupling of the spins.", "Plain r²SCAN's moments in the antiferromagnetic metals that we tested were about right where the measured ones are large, but 1 to 2 μB too high where those are about 2 μB or less. Plain r²SCAN also gives moments, small or large, to many metals that have no magnetic order.", "r²SCAN puts the filled 5f levels of neptunium too high and the empty ones too low, which can close a gap.", "Without a U, r²SCAN+rVV10 can turn an insulating sulfide or selenide with moments into a metal, as r²SCAN did GaV₄S₈ in our tests, though most such metals had no gap in HSE06 either."], "caution": "Some of these results are doubtful; see the notes after them.", "values": {"magnetic_order": "antiferromagnetic", "kind_of_order_is_decided_in_this_method": false, "net_moment_μB_per_formula_unit": 0.0, "site_moments_μB": {"Ni": [1.02, -1.02], "Np": [3.15, -3.15], "S1": [0.08, -0.08], "S2": [0.07, -0.07], "S3": [0.17, -0.17]}, "with_spin_orbit": {"sizes_of_spin_moments_μB": {"Ni": 0.99, "Np": 2.96, "S": {"from": 0.06, "to": 0.16}}}, "without_it_on_the_same_k_points": {"sizes_of_spin_moments_μB": {"Ni": 1.02, "Np": 3.15, "S": {"from": 0.07, "to": 0.17}}}, "list_of_orders": [{"order": "the ground state's order (spins opposed in none of the Ni–Ni pairs at 2.62 Å, all of the Ni–Np pairs at 3.23 Å, none of the Np–Np pairs at 4.11 Å, none of the Ni–Np pairs at 7.23 Å and all of the Np–Np pairs at 7.49 Å)", "energy_meV_per_magnetic_atom": -54}, {"order": "Ni opposed to Np (spins opposed in none of the Ni–Ni pairs at 2.62 Å, all of the Ni–Np pairs at 3.23 Å, none of the Np–Np pairs at 4.11 Å, all of the Ni–Np pairs at 7.23 Å and none of the Np–Np pairs at 7.49 Å)", "energy_meV_per_magnetic_atom": -53}, {"order": "spins opposed in none of the Ni–Ni pairs at 2.62 Å, half of the Ni–Np pairs at 3.23 Å, none of the Np–Np pairs at 4.11 Å, half of the Ni–Np pairs at 7.23 Å and all of the Np–Np pairs at 7.49 Å", "energy_meV_per_magnetic_atom": -31}, {"order": "spins opposed in all of the Ni–Ni pairs at 2.62 Å, all of the Ni–Np pairs at 3.23 Å, all of the Np–Np pairs at 4.11 Å, all of the Ni–Np pairs at 7.23 Å and none of the Np–Np pairs at 7.49 Å (0.5 μB on Ni)", "energy_meV_per_magnetic_atom": -1.7}, {"order": "parallel spins (0.6 μB on Ni)", "energy_meV_per_magnetic_atom": 0}]}, "structure": {"cell": {"a": 8.98, "b": 3.977, "c": 9.088, "beta": 108.3}, "sites": [["Rb", "2e", 0.1992, 0.25, 0.241], ["Ni", "2e", 0.0782, 0.25, 0.5909], ["Np", "2e", 0.677, 0.25, 0.1599], ["S", "2e", 0.1228, 0.25, 0.852], ["S", "2e", 0.5389, 0.25, 0.8434], ["S", "2e", 0.8187, 0.25, 0.4635]], "relaxed_in": "r²SCAN+rVV10", "starting_structure": "a calculated one from the Alexandria database"}, "ground_state": {"method": "r²SCAN+rVV10", "program": "dft", "energy_above_hull_meV_per_atom": 12}, "notes_on_the_results": {"notes": ["By their coarse meshes of k-points, the list's energies can be several meV off.", "The magnetic order is undecided, since the lowest states are too close to rank with confidence. One of them has a net moment of 2.0 μB per formula unit, and the values are for another. Spins are parallel out to 2.68 Å, and opposed in all of the Ni–Np pairs at 3.28 Å and in none of the Ni–Ni pairs at 3.98 Å.", "This is the lowest state found from 26 collinear starts. The list's distances and energies, per Ni or Np atom, are from rougher runs with fewer k-points, on the structure relaxed from parallel spins. With the two compared states relaxed and with the full k-points, this state lies 65 meV per Ni or Np atom below parallel spins. The list leaves out further states, from −31 up.", "Spin–orbit coupling takes the ground state's density of states at the Fermi level from 0.23 to 0.28 per eV per atom."]}}